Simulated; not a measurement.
{"formula": "NaAg2SbCl6", "space_group": "R3", "property": "band gap", "method": {"name": "HSE06, without phonons or spin–orbit coupling, but for the values that name the coupling", "program": "dft"}, "notes": ["The change that spin–orbit coupling makes to the gap is from HSE06 made self-consistent with it.", "Coordinates of k are in the reciprocal axes of the conventional cell."], "values": {"band_gap_eV": 4.08, "gap_type": "indirect", "valence_top_at": "zone-boundary point k = (0.5, 0, 0.5)", "conduction_bottom_at": "zone-boundary point k = (0, 0, 1.5)", "least_direct_gap_eV": 4.21, "least_direct_gap_at": "zone-boundary point k = (0, 0, 1.5)", "band_gap_with_spin_orbit_eV": 3.92, "least_direct_gap_with_spin_orbit_eV": 4.02}, "structure": {"cell": {"a": 6.924, "c": 18.053}, "sites": [["Na", "3a", 0, 0, 0], ["Ag", "3a", 0, 0, 0.2024], ["Ag", "3a", 0, 0, 0.7178], ["Sb", "3a", 0, 0, 0.5088], ["Cl", "9b", 0.0109, 0.6953, 0.0993], ["Cl", "9b", 0.0376, 0.3667, 0.265]], "relaxed_in": "r²SCAN+rVV10", "starting_structure": "a calculated one from the Alexandria database"}, "ground_state": {"method": "r²SCAN+rVV10", "program": "dft", "energy_above_hull_meV_per_atom": 37, "band_gap_eV": 3.26, "band_gap_with_spin_orbit_eV": 3.06, "magnetic_order": "none"}, "notes_on_the_results": {"on_the_method": {"known_error": "In our tests on ten ionic halides to which it gave 4 to 6 eV, HSE06 was 1.1 to 2.6 eV narrower than the measured band gap."}}, "run_times": {"this_property": ["HSE06 single point with band energies, 2 runs (10 atoms): 19 s (16 k-points, bands at 3 k-points) and 36 s (25 k-points, bands at 5 k-points) on 16 vCPUs (Intel Xeon).", "HSE06+SOC single point with band energies (10 atoms, 16 k-points, bands at 3 k-points): 2.7 min on 16 vCPUs (Intel Xeon).", "Together these used 58 vCPU-minutes."]}}